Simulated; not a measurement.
{"formula": "BaCoNiP2", "space_group": "I-4m2", "property": "magnetic moments under pressure", "method": {"name": "r²SCAN, from cells of slightly less and more volume with the shape and atoms relaxed, at 0 K", "program": "dft", "known_error": "In our tests of r²SCAN on three strongly magnetic metals, the net moment's fall with pressure was within 12% of the measured one in two of them, but three times too small in YFe₂, and in 29 crystals whose d ln m/d ln V was 1 or more, another meta-GGA found no magnetic order in half, and typically differed by a factor of two in the rest."}, "notes": ["The remaining notes are on the crystal's structure and ground state.", "r²SCAN puts the magnetic metals Cr, Fe and Co too low in energy beside many of their compounds, so one that has been made can seem unstable, most of all where that element is among its competing phases.", "r²SCAN can give a metal moments that are too large, or that the real one lacks, and can choose the wrong order."], "caution": "The crystal's structure or ground state is in some doubt; see the notes after the results.", "values": {"log_moment_slope_with_log_volume": 1.24, "hydrostatic_bulk_modulus_GPa": 82.8}, "structure": {"cell": {"a": 3.83, "c": 12.362}, "sites": [["Ba", "2a", 0, 0, 0], ["Co", "2c", 0, 0.5, 0.25], ["Ni", "2d", 0, 0.5, 0.75], ["P", "4e", 0, 0, 0.3426]], "relaxed_in": "r²SCAN", "starting_structure": "a calculated one from the Alexandria database"}, "ground_state": {"method": "r²SCAN", "program": "dft", "energy_above_hull_meV_per_atom": 8, "magnetic_order": "antiferromagnetic", "kind_of_order_is_decided_in_this_method": false}, "notes_on_the_results": {"notes": ["With 2% less and more volume (steps of 0.02 in ln V), and the shape and atoms relaxed, in the same magnetic order, the pressure changes by +1.73 and −1.58 GPa, which is a bulk modulus of 82.8 GPa. Each 1% of volume changes a by 0.32% and c by 0.36%.", "The integral of the spin density's size, which is 0.33 μB per atom, changes by −2.55% when squeezed and by +2.41% when stretched, so d ln m/d ln V is 1.24.", "The remaining notes are on the crystal's structure and ground state.", "The magnetic order is undecided, since the lowest states are too close to rank with confidence."]}, "run_times": {"this_property": ["r²SCAN relaxation in a fixed cell, 6 runs (10 atoms, 480 k-points, spin-polarised): from 29 s (1 step) to 34 s (2 steps) on 16 vCPUs (AMD EPYC), summing to 3.1 min."]}}